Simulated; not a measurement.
{"series": "Al(CH3)2ClI* + TiI3* → Ti(CH3)I3* + Al(CH3)ClI*, on the clean faces of conductors", "what_changes": "the face", "about": "These values are gathered from the members' own records, and the series may have further members that aren't given here. A pair of members is compared in the methods that have both. The methods disagree on it if two put it in opposite orders, each by more than any stated margin, and it's otherwise too close to tell if one is within that margin. Signs are counted likewise. A percentage is null where the mean size is within the margin. Agreement between methods doesn't show that they're right.", "quantities": [{"quantity": "the reaction's energy, in eV", "methods_and_checks": ["Plane-wave PAW DFT. rev-vdW-DF2 made the structures and vibrations, from starts that learned potentials proposed, and r²SCAN+rVV10, optB88-vdW and RPBE are single points on those structures. optB88-vdW is close kin to rev-vdW-DF2, so their agreement shows little, and RPBE has no dispersion, so it binds large fragments too weakly. A star marks what is adsorbed. Each fragment is alone in its cell on a clean face, where a film that grows is crowded and rough. Energies are electronic, with no zero-point energy unless they say so. Against 9 binding energies of H, O and small molecules on Ru, Rh and Ir, derived from measurements, the mean absolute error was 0.33 eV (29% of the mean size) in rev-vdW-DF2, 0.49 (43%) in r²SCAN+rVV10, 0.33 (29%) in optB88-vdW and 0.29 (25%) in RPBE. In rev-vdW-DF2, all of them were too strong. RPBE's error is mostly that of NH₃ and two alkanes, which it binds too weakly or not at all. In rev-vdW-DF2, 7 differences between them of over 0.2 eV (0.61 on average) were 25% off, and 100% had the right sign. So rev-vdW-DF2 missed our pass mark (0.2 eV and 25%, with differences under 50% off and 85% right in sign). Trends between faces are barely tested. No measured case had a halogen, a precursor or a large ligand, or was on Mo or a compound. In all 26 whole reactions that were checked against tabulated enthalpies (of metal halides, carbonyls and RuO₄), all four methods put the way from the gaseous precursor to the film too far uphill, by a mean 1.6 to 1.9 eV a molecule (47% to 57% of the mean size). Their spread doesn't show this error, and how it's shared among the steps is unknown."], "members": [{"member": "Al₃Ti(110)", "note": "Ti(CH3)I3* has a moment in r²SCAN+rVV10 that differs from rev-vdW-DF2's by over 2 μB, so that energy may include the slab's own magnetism.", "rev-vdW-DF2": -0.42, "r²SCAN+rVV10": -0.52, "optB88-vdW": -0.29, "RPBE": -0.07}, {"member": "γ-TiAl(110)", "rev-vdW-DF2": -0.4, "r²SCAN+rVV10": -0.53, "optB88-vdW": -0.28, "RPBE": -0.06}], "agreement": {"margin": 0.05, "all methods but RPBE": {"on_each_member's_sign": {"agree": 2, "disagree": 0}, "on_each_pair's_order": {"agree": 0, "disagree": 0, "too_close_to_tell": 1}}, "all methods": {"on_each_member's_sign": {"agree": 2, "disagree": 0}, "on_each_pair's_order": {"agree": 0, "disagree": 0, "too_close_to_tell": 1}}, "r²SCAN+rVV10 against rev-vdW-DF2": {"on_each_member's_sign": {"agree": 2, "disagree": 0}, "on_each_pair's_order": {"agree": 0, "disagree": 0, "too_close_to_tell": 1}, "mean_difference": -0.115, "mean_absolute_difference_as_percent_of_the_mean_size": 28.0, "mean_absolute_difference_in_changes_between_members_as_percent_of_their_mean_size": null}, "optB88-vdW against rev-vdW-DF2": {"on_each_member's_sign": {"agree": 2, "disagree": 0}, "on_each_pair's_order": {"agree": 0, "disagree": 0, "too_close_to_tell": 1}, "mean_difference": 0.125, "mean_absolute_difference_as_percent_of_the_mean_size": 30.5, "mean_absolute_difference_in_changes_between_members_as_percent_of_their_mean_size": null}, "RPBE against rev-vdW-DF2": {"on_each_member's_sign": {"agree": 2, "disagree": 0}, "on_each_pair's_order": {"agree": 0, "disagree": 0, "too_close_to_tell": 1}, "mean_difference": 0.345, "mean_absolute_difference_as_percent_of_the_mean_size": 84.1, "mean_absolute_difference_in_changes_between_members_as_percent_of_their_mean_size": null}}}, {"quantity": "the barrier, as the rise from the reactants to the highest of them, the top and the products, in eV", "methods_and_checks": ["Plane-wave PAW DFT. rev-vdW-DF2 made the structures and vibrations, from starts that learned potentials proposed, and r²SCAN+rVV10, optB88-vdW and RPBE are single points on those structures. optB88-vdW is close kin to rev-vdW-DF2, so their agreement shows little, and RPBE has no dispersion, so it binds large fragments too weakly. A star marks what is adsorbed. Each fragment is alone in its cell on a clean face, where a film that grows is crowded and rough. Energies are electronic, with no zero-point energy unless they say so. Against 15 barriers of small molecules on Ru, Rh, Ir and NiAl, derived from measurements (three are those of functionals that match molecular beams, one of them RPBE), the mean absolute error was 0.41 eV (46% of the mean size) in rev-vdW-DF2, 0.50 (55%) in r²SCAN+rVV10, 0.35 (39%) in optB88-vdW and 0.16 (18%) in RPBE. On average rev-vdW-DF2 put the 7 from the gas 0.56 eV (77%) too low, the 5 splittings on the surface 0.29 eV (31%) too low and the 3 recombinations 0.28 eV (22%) too high. In rev-vdW-DF2, 29 differences between them of over 0.2 eV (0.87 on average) were 58% off, and 86% had the right sign. So rev-vdW-DF2 missed our pass mark (0.2 eV and 25%, with differences under 50% off and 85% right in sign). RPBE met it. Trends between faces are barely tested. No measured case had a halogen, a precursor or a large ligand, or was on Mo or a silicide. In all 26 whole reactions that were checked against tabulated enthalpies (of metal halides, carbonyls and RuO₄), all four methods put the way from the gaseous precursor to the film too far uphill, by a mean 1.6 to 1.9 eV a molecule (47% to 57% of the mean size). Their spread doesn't show this error, and how it's shared among the steps is unknown."], "members": [{"member": "Al₃Ti(110)", "note": "On the lowest proposed path DFT couldn't converge this step's saddle, so the barrier is only an estimate, which may be too high or too low. Ti(CH3)I3* has a moment in r²SCAN+rVV10 that differs from rev-vdW-DF2's by over 2 μB, so that energy may include the slab's own magnetism. The top has a moment in r²SCAN+rVV10 that differs from rev-vdW-DF2's by over 2 μB, so that energy may include the slab's own magnetism. ", "rev-vdW-DF2": 0.93, "r²SCAN+rVV10": 0.93, "optB88-vdW": 0.91, "RPBE": 1.15}, {"member": "γ-TiAl(110)", "rev-vdW-DF2": 0.84, "r²SCAN+rVV10": 0.87, "optB88-vdW": 0.84, "RPBE": 1.23}], "agreement": {"margin": 0.05, "all methods but RPBE": {"on_each_member's_sign": {"agree": 2, "disagree": 0}, "on_each_pair's_order": {"agree": 1, "disagree": 0}}, "all methods": {"on_each_member's_sign": {"agree": 2, "disagree": 0}, "on_each_pair's_order": {"agree": 0, "disagree": 1}}, "r²SCAN+rVV10 against rev-vdW-DF2": {"on_each_member's_sign": {"agree": 2, "disagree": 0}, "on_each_pair's_order": {"agree": 1, "disagree": 0}, "mean_difference": 0.015, "mean_absolute_difference_as_percent_of_the_mean_size": 1.7, "mean_absolute_difference_in_changes_between_members_as_percent_of_their_mean_size": 33.3}, "optB88-vdW against rev-vdW-DF2": {"on_each_member's_sign": {"agree": 2, "disagree": 0}, "on_each_pair's_order": {"agree": 1, "disagree": 0}, "mean_difference": -0.01, "mean_absolute_difference_as_percent_of_the_mean_size": 1.1, "mean_absolute_difference_in_changes_between_members_as_percent_of_their_mean_size": 22.2}, "RPBE against rev-vdW-DF2": {"on_each_member's_sign": {"agree": 2, "disagree": 0}, "on_each_pair's_order": {"agree": 0, "disagree": 1}, "mean_difference": 0.305, "mean_absolute_difference_as_percent_of_the_mean_size": 34.5, "mean_absolute_difference_in_changes_between_members_as_percent_of_their_mean_size": 188.9}}}]}